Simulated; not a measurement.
{"formula": "Ag2InGaTe4", "space_group": "I-4", "property": "Bader charges", "method": {"name": "r²SCAN+rVV10, with Bader's analysis of the density", "program": "our DFT code", "known_error": "In our tests on over 100 crystals, our DFT code's and VASP's mean charges of an element differed by 0.01 e in the median, and by about 0.3 e at most, in perchlorates, where our DFT code's match a calculation with all the electrons."}, "notes": ["A Bader charge is not an oxidation state: in a salt it's usually smaller, and in an alloy it also counts how the atoms share the space.", "Our own script averages the atoms' charges, and gives any maximum of the density on a bond between two like atoms of a non-metal or metalloid to those atoms.", "The values leave out spin–orbit coupling.", "The remaining notes are on the crystal's structure and ground state.", "r²SCAN+rVV10 puts Cu's and Ag's filled d levels too high, so such a compound's gap is typically 0.6 to 1.1 eV too narrow, and can close.", "With spin–orbit coupling a gap in r²SCAN+rVV10 is usually too narrow, so it needn't be nearer the real one than the gap without."], "structure": {"cell": {"a": 6.4, "c": 12.415}, "sites": [["Ag", "2a", 0, 0, 0], ["Ag", "2c", 0, 0.5, 0.25], ["In", "2b", 0, 0, 0.5], ["Ga", "2d", 0, 0.5, 0.75], ["Te", "8g", 0.2373, 0.2573, 0.8697]], "relaxed_in": "r²SCAN+rVV10", "starting_structure": "a calculated one from the Materials Project"}, "values": {"mean_charges_e": {"Ag": 0.14, "In": 0.83, "Ga": 0.72, "Te": -0.46}, "mean_basin_volumes_Å3": {"Ag": 25.3, "In": 24.6, "Ga": 18.2, "Te": 40.2}}, "ground_state": {"method": "r²SCAN+rVV10", "program": "our DFT code", "energy_above_hull_meV_per_atom": 2, "magnetic_order": "none"}, "run_times": {"this_property": ["Our DFT code, r²SCAN+rVV10 single point with Bader charges (8 atoms, 144 k-points): 40 s on 4 vCPUs (Intel Xeon)."]}}